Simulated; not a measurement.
{"formula": "YbNi2Sn", "space_group": "Fm-3m", "property": "a calculation that gave no result", "of": {"calculation": "small strains"}, "method": {"name": "small strains, for the crystal as relaxed in r²SCAN", "program": "The DFT code for the ground state"}, "notes": ["The remaining notes are on the crystal's structure and ground state.", "r²SCAN binds trivalent Yb too weakly, by about 0.6 eV for each Yb atom beyond its usual error, and divalent YbCl₂ by 0.4, in our tests against measurement. It also puts Yb's filled 4f levels too high, which narrows the gap of a compound of divalent Yb or closes it."], "caution": "The crystal's structure or ground state is in some doubt; see the notes after the results.", "structure": {"cell": {"a": 6.389}, "sites": [["Yb", "4a", 0, 0, 0], ["Ni", "8c", 0.25, 0.25, 0.25], ["Sn", "4b", 0.5, 0.5, 0.5]], "relaxed_in": "r²SCAN", "starting_structure": "a measured one from the Crystallography Open Database"}, "ground_state": {"method": "r²SCAN", "program": "dft", "energy_above_hull_meV_per_atom": 124, "magnetic_order": "ferromagnetic", "kind_of_order_is_decided_in_this_method": false}, "notes_on_the_results": {"notes": ["A strained cell's electrons did not reach self-consistency.", "The remaining notes are on the crystal's structure and ground state.", "The magnetic order is undecided, since the lowest states are too close to rank with confidence. DFT often gives a metal weak moments that the real one lacks, so this one's may not be real."]}, "run_times": {"this_calculation": ["r²SCAN relaxation in a fixed cell for the elastic constants, with its SCF unconverged, 7 runs (8 atoms, 2,475 k-points, spin-polarised): 10 to 28 min each on 16 vCPUs (AMD EPYC), summing to 2.0 h.", "r²SCAN relaxation in a fixed cell for the elastic constants (8 atoms, 2,475 k-points, spin-polarised, 3 steps): 25 min on 16 vCPUs (AMD EPYC).", "Together these used 38 vCPU-hours."]}}